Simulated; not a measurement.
{"formula": "Cs3ZrOF5", "space_group": "I4mm", "property": "spin–orbit splittings at the band edges", "method": {"name": "r²SCAN with spin–orbit coupling", "program": "dft", "known_error": "In our tests on 11 semiconductors with no atom heavier than tellurium, r²SCAN's split-off energies were typically 5% under the measured ones (in Carrier and Wei, arXiv:cond-mat/0403409), while its gaps are usually too narrow, and its spin splittings have had only one test against measurement (Sakano et al., arXiv:1205.3005)."}, "notes": ["The bands, and so the gap, were made self-consistent with spin–orbit coupling, with no atom moved.", "Coordinates of k are in the reciprocal axes of the conventional cell.", "The remaining notes are on the crystal's structure and ground state.", "The gap of a halide in r²SCAN is typically 25 to 35% too narrow, by our tests."], "structure": {"cell": {"a": 6.87, "c": 9.818}, "sites": [["Cs", "2a", 0, 0, 0], ["Cs", "4b", 0, 0.5, 0.2372], ["Zr", "2a", 0, 0, 0.4869], ["O", "2a", 0, 0, 0.2966], ["F", "2a", 0, 0, 0.7115], ["F", "8c", 0.2108, 0.2108, 0.5149]], "relaxed_in": "r²SCAN", "starting_structure": "a calculated one from the Alexandria database"}, "values": {"r²SCAN_gap_without_the_coupling_eV": 5.02, "r²SCAN_gap_with_the_coupling_eV": 5.01, "valence_top_at": "near k = (0.5, 0.25, 0)", "conduction_bottom_at": "Γ", "valence_spin_splitting_meV": 9, "conduction_spin_splitting_meV": 0, "conduction_spin_splitting_coefficient_α_eV_Å": "under 0.05"}, "ground_state": {"method": "r²SCAN", "program": "dft", "energy_above_hull_meV_per_atom": 36, "magnetic_order": "none"}, "notes_on_the_results": {"notes": ["Without the coupling, neither edge is a threefold level that lies clear of the other bands, so no split-off energy is given.", "Spins at the valence edge: the band's two branches lie 9.0 meV apart. The edge is a valley away from the k-points at which time reversal makes them meet, so it has no linear coefficient.", "Spins at the conduction edge: the band's two branches lie within 1 meV of each other. Near Γ they have no splitting that is linear in k, or one with a coefficient under 0.05 eV Å."]}, "run_times": {"this_property": ["r²SCAN+SOC single point with band energies (10 atoms, 75 k-points, with a search for the band edges over many further k-points): 42 s on 16 vCPUs (Intel Xeon)."]}}